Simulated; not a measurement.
{"formula": "GeO2", "space_group": "P4_2/mnm", "property": "the elastic constants, and the bulk, shear and Young's moduli, in a hybrid", "method": {"name": "small strains in a hybrid, starting from the crystal as relaxed in HSEsol", "program": "dft", "run_in": "HSEsol", "as_run": ["The DFT code strained the relaxed crystal in HSEsol. Its stresses are corrected for a coarse k-mesh by runs of r²SCAN."], "in_general": "The crystal is strained slightly along each independent direction, in the hybrid that relaxed it and its own magnetic order. Each cell's atoms are relaxed on a coarse k-mesh, and r²SCAN's change of stress on a fine one corrects for that, except in a magnetic or correlated insulator, or where a strain nearly closes r²SCAN's gap. The moduli are Hill's means at 0 K. The DFT code relaxes the crystal and each strained cell's atoms, and gives the stresses. Our own scripts combine them and fit the constants."}, "notes": ["The DFT code strained the relaxed crystal in HSEsol. Its stresses are corrected for a coarse k-mesh by runs of r²SCAN."], "values": {"bulk_modulus_in_GPa": 272, "shear_modulus_in_GPa": 157, "Young's_modulus_in_GPa": 394}, "structure": {"cell": {"a": 4.373, "c": 2.849}, "sites": [["Ge", "2a", 0, 0, 0], ["O", "4f", 0.3059, 0.3059, 0]], "relaxed_in": "HSEsol", "starting_structure": "a measured one from the Crystallography Open Database"}, "notes_on_the_results": {"notes": ["Elastic constants in GPa (atoms relaxed under strains of about 1%, x along a and y in the plane of a and b): C₁₁ = 353, C₁₂ = 203, C₁₃ = 194, C₃₃ = 627, C₄₄ = 166, C₆₆ = 276.", "A polycrystal, by Hill's mean: bulk modulus 272 GPa, shear modulus 157 GPa, Young's modulus 394 GPa, Poisson's ratio 0.26.", "Held at HSEsol's lattice and not its own, and with its atoms relaxed, r²SCAN gives a bulk modulus of 285 GPa and a shear modulus of 154 GPa."]}, "run_times": {"this_calculation": ["r²SCAN relaxation in a fixed cell for the elastic constants, 5 runs (6 atoms, 320 k-points): from 6 s (3 steps) to 23 s (4 steps) on 4 vCPUs, summing to 70 s.", "HSEsol relaxation in a fixed cell for the elastic constants, 4 runs (6 atoms, 108 k-points): from 16 s (3 steps) to 33 s (5 steps) on 16 vCPUs (AMD EPYC), summing to 97 s.", "r²SCAN single point for the elastic constants, 8 runs (6 atoms): from 1 s (108 k-points) to 5 s (320 k-points) on 4 vCPUs, summing to 23 s.", "Together these used 32 vCPU-minutes."]}}